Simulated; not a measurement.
{"material": "amorphous Si₄₃Se₅₇", "family": "infrared chalcogenide glasses", "design": {"base": "Se", "second": "Si", "second_percent": 43, "third": null, "third_percent": 0, "fourth": null, "fourth_percent": 0}, "nominal_atomic_percent": {"Se": 57.0, "Si": 43.0}, "method": "A learned potential (a NEP) cooled 6 melts of about 100 atoms (starting temperature 1200 K) at 0.7 K/ps, under 0.3 GPa, and another, PET-MAD, annealed them. r²SCAN+rVV10 then relaxed each glass's atoms and volume at 0 K. The melts were cooled under a load, which was chosen to bring six trial glasses near their measured densities. So fast a quench leaves more disorder than a real glass has, and the composition may really crystallise or unmix. VASP then calculated the cells in r²SCAN+rVV10 at one k-point, without spin. A cell counts as relaxed if no force is over 0.15 eV/Å. A learned potential proposes how the ions follow a strain or a field, and directions in which it slides are pinned. That can leave one cell's modulus a fifth too high. The moduli are Voigt's averages, an upper bound. Neighbours are counted within 0.4 Å of the sum of their covalent radii but not across four-membered rings, and their means are over the atoms. The mean bond length averages each kind of bond's median. The formation energy is from the elements' crystals and molecules, whose runs had their own cutoff and k-meshes, with no correction. The electrons' responses are plain r²SCAN's. The spectrum is of independent electrons on a finer mesh, with the empty bands raised by HSE06's shift. Tauc's line is fitted where α is 100,000 to 400,000 per cm. The index is at 1550 nm, from that spectrum alone. The index leaves out the defects' absorption, below the Tauc gap or under 0.25 eV in r²SCAN. A nearly gapless cell's index can be a fifth from the others'.", "check_against_measurements": {"summary": "Against measurements on chalcogenide films and glasses, this method's mean error, and its root-mean-square error in a change, were: density 3% low and 4% (32 cases, and 1 with no value); Young's modulus 14% low and 20% (32 cases); index 7% high and 11% (18 cases); dielectric constant κ 4% high and 24% (8 cases, and 2 with no value); Tauc gap 22% low and 29% (27 cases). Over amorphous materials of all sorts, they were 1% high and 2% for 50 bond lengths, and 1% high and 13% for 53 coordination numbers. Between like materials the Tauc gap did no better than predicting no change. There were too few cases to judge dielectric constant κ. No formation energy or thermal conductivity was compared.", "properties": {"density": {"bar": "met", "least_change_taken_as_resolved": "10%"}, "Young's modulus": {"bar": "missed, with an error in a change of 20%, against a bar of 13% and 44% for predicting no change", "least_change_taken_as_resolved": "22%"}, "refractive index": {"bar": "missed, with an error in a change of 11%, against a bar of 3.5% and 22% for predicting no change", "least_change_taken_as_resolved": "13%"}, "mean bond length": {"bar": "missed, with an error in a change of 2.7% among films, against a bar of 2% and 22% for predicting no change", "least_change_taken_as_resolved": "4%"}, "mean coordination number": {"bar": "missed, with an error in a change of 13% (15% among films), against a bar of 10% and 69% for predicting no change", "least_change_taken_as_resolved": "17%"}}, "failed": {"Tauc gap, between like materials": "an error in a change of 29%, against a bar of 9% and 24% for predicting no change"}}, "remarks": ["Tauc's line is fitted to the cells' mean r²SCAN spectrum of independent electrons, raised by that much, where α is 100,000 to 400,000 cm⁻¹."], "density_g_per_cm3": {"mean": 3.215, "standard_error": 0.042, "cells": 6}, "youngs_modulus_gpa": {"mean": 21.668, "standard_error": 1.656, "cells": 6}, "refractive_index": {"mean": 2.308, "standard_error": 0.022, "cells": 4}, "static_dielectric_constant": {"mean": 6.524, "standard_error": 0.094, "cells": 2}, "tauc_gap_ev": {"mean": 2.255, "standard_error": 0.042, "cells": 4}, "mean_coordination": {"mean": 2.867, "standard_error": 0.007, "cells": 6}, "mean_bond_length_angstrom": {"mean": 2.309, "standard_error": 0.001, "cells": 6}, "formation_energy_ev_per_atom": {"mean": -0.301, "standard_error": 0.003, "cells": 6}, "reuss_lower_bound_on_youngs_modulus_gpa": 19.081, "neighbours": {"Se": {"Si": {"number": 2.035, "median_distance_angstrom": 2.297}}, "Si": {"Se": {"number": 2.698, "median_distance_angstrom": 2.297}, "Si": {"number": 1.271, "median_distance_angstrom": 2.359}}}, "spectrum": {"note": "Near and below the gap it includes the defect states that so fast a quench leaves.", "photon_energy_ev": [1.3, 1.8, 2.3, 2.8, 3.3, 3.8, 4.3, 4.8, 5.3], "epsilon_2": [0.425, 0.503, 0.579, 1.127, 2.106, 3.554, 4.988, 6.222, 7.31]}, "notes_on_the_results": {"remarks": ["Cell 1 gave no ions' response. The learned potential, which proposes the ions' moves, kept sliding into other minima.", "Cell 4 gave no ions' response. The learned potential, which proposes the ions' moves, kept sliding into other minima.", "HSE06's highest filled and lowest empty levels at Γ, which may be a defect's, lie 1.50, 1.54, 1.52, 0.94 eV apart in the cells. It puts the six levels on each side of the gap 0.52 eV further apart, on average, than r²SCAN does.", "The cells' own indices are 2.293, 2.292, 2.277, 2.371, and those cells' mean density is 3.223 g/cm³."]}, "run_times": ["melt and quench on a learned NEP in LAMMPS, and an anneal on PET-MAD-S 1.6, 6 runs (100 atoms): 705 to 1,610 s each on 4 vCPUs (AMD EPYC, Intel Xeon).", "r²SCAN+rVV10 relaxation in VASP, 6 runs (100 atoms): 962 to 4,978 s each on 16 vCPUs (AMD EPYC, Intel Xeon).", "r²SCAN response to a field in VASP, 4 runs (100 atoms): 1,030 to 2,375 s each on 16 vCPUs (AMD EPYC).", "r²SCAN+rVV10 force constants in VASP, with no result, 2 runs: 266 to 444 s each on 16 vCPUs (AMD EPYC).", "r²SCAN+rVV10 elastic constants in VASP, 6 runs (100 atoms): 718 to 2,112 s each on 16 vCPUs (AMD EPYC, Intel Xeon).", "HSE06 levels in VASP, 4 runs (100 atoms): 116 to 367 s each on 16 vCPUs (AMD EPYC, Intel Xeon).", "r²SCAN optical spectrum in VASP, 4 runs (100 atoms): 440 to 597 s each on 16 vCPUs (AMD EPYC).", "r²SCAN+rVV10 force constants in VASP, 2 runs (100 atoms): 423 to 638 s each on 16 vCPUs (AMD EPYC, Intel Xeon)."]}